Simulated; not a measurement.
{"formula": "Ta2GaC", "space_group": "P6_3/mmc", "property": "dilute substitutional solute", "of": {"solute": "Si"}, "method": {"name": "r²SCAN supercell, relaxed in a fixed cell and corrected for its strain", "program": "dft", "known_error": "In pure non-magnetic metals, plain r²SCAN missed 22 measured heats of solution by 0.13 eV on average and up to 0.5, 32 changes of volume by 0.6 Å³ and up to 3.8, with transition metals' the worst, and 18 bindings with a vacancy by 0.07 eV and up to 0.2, and all three heats at saturation were 0.3 to 0.7 eV too high; no compound was checked."}, "notes": ["One atom of Si took the place of one of Ga or C or Ta in a supercell of 72 atoms that repeats every 9.3 Å, and the atoms were relaxed in the fixed cell. Each of three unlike sites was calculated.", "The values leave out spin–orbit coupling."], "structure": {"cell": {"a": 3.105, "c": 13.572}, "sites": [["Ta", "4f", "1/3", "2/3", 0.5909], ["Ga", "2c", "1/3", "2/3", 0.25], ["C", "2a", 0, 0, 0]], "relaxed_in": "r²SCAN", "starting_structure": "a calculated one from the Materials Project"}, "values": {"replaces": "Ga", "heat_of_solution_from_its_element_eV": 0.01, "chemical_potential_of_the_replaced_atom_for_that_heat_from_its_element_eV": -0.21, "heat_of_solution_at_saturation_eV": 0.73, "change_of_volume_Å3_per_solute_atom": -1.0}, "ground_state": {"method": "r²SCAN", "program": "dft", "energy_above_hull_meV_per_atom": 0, "magnetic_order": "none"}, "notes_on_the_results": {"notes": ["Its heat of solution on Ga is 0.01 eV, counted from Si (space group Fd-3m). That is for the growth of the host that favours the solute most, with a chemical potential, counted from the element at 0 K, of −0.21 eV for Ga, in equilibrium with solid Ta₂C from the Materials Project. The heat would be 2.82 eV on C and 3.14 eV on Ta, in the growth that favours each. So those differences needn't be site preferences. The Si prefers the site of Ga to that of C by 2.81 eV where the host is grown poorest in Ga or C, and the site of Ga to that of C by 2.94 eV where it is poorest in Ta. At saturation the heat on Ga is 0.73 eV, with chemical potentials, counted from the elements at 0 K, of −0.55 eV for Si and −0.04 eV for Ga, in equilibrium with solid Ta₅Ga₁₃ (structure by analogy), solid Ta₃GaC₂ (structure by analogy) and solid Ta₅Si₃ from the Materials Project. That heat depends on how stable solid Ta₅Ga₁₃ and solid Ta₃GaC₂ really are, for which only a predicted structure was used. The higher the heat at saturation, the less dissolves.", "With the Si on Ga, relaxing moves the nearest atoms: 6 Ta by 0.05 Å inwards; 6 Ga by 0.04 Å outwards. The Si stays on the site, and as nearest neighbours has 6 Ta at 2.76 Å and 6 Ga at 3.15 Å. By the cell's stress and the host's bulk modulus, each atom of Si would shrink the crystal by 1.0 Å³, or 7% of a mean atom's volume. This state has no moments, and no run started with one on the solute.", "On C the Si would change the volume by +13.5 Å³, and has 6 Ta at 2.34 Å. On Ta it would change the volume by −0.2 Å³, and has 3 C at 1.98 Å.", "No site between the atoms was calculated. Each cell was relaxed again after the Si had been pushed 0.3 Å off its place, so that no symmetry could hold it. That gained no more than 0.02 eV. A lower form may still have been missed. Zero-point motion and the entropy of vibrations are left out."]}, "run_times": {"this_property": ["Choice of a supercell: 2 s on 16 vCPUs (AMD EPYC).", "r²SCAN single point, 3 runs (8 atoms, 2,205 k-points): 11 to 18 s each on 4 vCPUs (Intel Xeon), summing to 44 s.", "r²SCAN relaxation in a fixed cell, 9 runs (72 atoms, 18 k-points): from 24 s (4 steps) to 83 s (5 steps) on 16 vCPUs (AMD EPYC), summing to 7.2 min.", "r²SCAN single point, 6 runs (72 atoms): from 27 s (18 k-points, spin-polarised) to 2.0 min (245 k-points) on 16 vCPUs (AMD EPYC), summing to 6.7 min.", "Together these used 3.8 vCPU-hours.", "Its runs, timed or not, include those on the perfect crystal, but not any shared ones behind its elements' energies and its competing phases."]}}